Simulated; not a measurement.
{"formula": "Cu5Au", "space_group": "Amm2", "property": "relaxed structure and formation energy", "method": {"name": "r²SCAN", "program": "dft", "known_error": "On alloys and other crystals with few anions or none in our tests, it missed measured formation enthalpies by 0.05 eV per atom and volumes by 1.5% on average. Its competing phases and elements may have used any of our builds. Put on one zero, their energies agreed within 0.13 meV per atom in nine of ten, but about one magnetic run in fifty ended in another state."}, "notes": ["A learned potential took the relaxation's first steps, and DFT finished it. No distortion of lower symmetry was looked for, except any that an order of spins or orbitals brings, so the crystal may be unstable against one.", "The values with spin–orbit coupling rest on a further run, with no atom moved. All the others leave it out.", "The hull is built from a list of measured and predicted phases of these elements, in the same method. Most of those were relaxed by a learned potential and then loosely by DFT, which in a few left the potential's cell as it was.", "In our tests the cohesive energies of 22 transition metals missed by 0.4 eV per atom on average, and a compound carries its elements' errors in proportion.", "The states at the Fermi level are averaged over about 0.1 eV.", "A label such as Cu1 counts that element's sites, in the structure's order.", "The formation energy is relative to fcc Cu and fcc Au."], "structure": {"cell": {"a": 4.24, "b": 2.662, "c": 13.414}, "sites": [["Cu", "2a", 0, 0, 0], ["Cu", "2a", 0, 0, 0.319], ["Cu", "2a", 0, 0, 0.6591], ["Cu", "2b", 0.5, 0, 0.2063], ["Cu", "2b", 0.5, 0, 0.552], ["Au", "2b", 0.5, 0, 0.8804]], "relaxed_in": "r²SCAN", "before_relaxation": {"source": "a calculated one from the Alexandria database", "space_group": "Amm2", "cell": {"a": 4.245, "b": 2.783, "c": 13.37}, "sites": [["Cu", "2a", 0, 0, 0], ["Cu", "2a", 0, 0, 0.32], ["Cu", "2a", 0, 0, 0.6595], ["Cu", "2b", 0.5, 0, 0.2041], ["Cu", "2b", 0.5, 0, 0.5498], ["Au", "2b", 0.5, 0, 0.878]]}}, "values": {"formation_energy_eV_per_atom": 0.021, "energy_above_hull_meV_per_atom": 49, "cohesive_energy_eV_per_atom": 3.79, "band_gap_eV": 0.0, "states_at_fermi_level_per_eV_per_atom": 0.3, "unenhanced_sommerfeld_coefficient_mJ_per_K2_per_mol_of_atoms": 0.7, "density_g_per_cm3": 11.29, "volume_Å3_per_atom": 12.62, "magnetic_order": "none", "formation_energy_with_spin_orbit_eV_per_atom": 0.012, "band_gap_with_spin_orbit_eV": 0.0, "states_at_fermi_level_with_spin_orbit_per_eV_per_atom": 0.29, "dimensions_of_bonding": 3, "is_polar": true, "nearest_neighbours_Å": {"Cu–Cu": 2.46, "Cu–Au": 2.64}, "neighbours": {"Cu1": "10 Cu at 2.52 to 2.77 Å and 2 Au at 2.66 Å [anticuboctahedron]", "Cu2": "8 Cu at 2.52 to 2.77 Å and 4 Au at 2.64 Å [anticuboctahedron]", "Cu3": "12 Cu at 2.52 to 2.66 Å [anticuboctahedron]", "Cu4": "10 Cu at 2.46 to 2.66 Å and 2 Au at 2.69 Å [anticuboctahedron]", "Cu5": "10 Cu at 2.46 to 2.66 Å and 2 Au at 2.66 Å [anticuboctahedron]", "Au": "10 Cu (4 at 2.64, 4 at 2.66 and 2 at 2.69 Å) and 2 Au at 2.66 Å [anticuboctahedron]"}, "lowest_mixture_of_other_formulas": [{"formula": "Cu3Au", "space_group": "Pm-3m", "share_of_atoms": 0.667, "formation_energy_eV_per_atom": -0.041, "structure_is_from": "the Materials Project"}, {"formula": "Cu", "share_of_atoms": 0.333}], "energy_above_that_mixture_meV_per_atom": 49}, "notes_on_the_results": {"notes": ["Another structure of this formula, one from Alexandria in space group Cmmm, lies 40 meV per atom below the crystal. That structure has a formation energy of −0.018 eV per atom and 12.5 Å³ per atom, and is listed with 6 atoms in its primitive cell. On its own mesh of k-points, that structure's gap is zero in r²SCAN.", "No lower state came from starting with parallel spins."]}, "run_times": {"relaxation_and_ground_state": ["The learned potential PET-MAD, first guess at the structure, which DFT may not use (6 atoms): 10 s on 4 vCPUs (AMD EPYC).", "r²SCAN single point, 5 runs (6 atoms): from 17 s (120 k-points, spin-polarised) to 48 s (1,120 k-points) on 4 vCPUs (Intel Xeon), summing to 2.5 min.", "r²SCAN relaxation (6 atoms, 480 k-points, 6 steps): 39 s on 4 vCPUs (Intel Xeon).", "r²SCAN relaxation (6 atoms, 1,120 k-points, 4 steps): 18 s on 16 vCPUs (Intel Xeon).", "r²SCAN single point with band energies (6 atoms, 540 k-points, bands at 481 k-points): 7 s on 16 vCPUs (AMD EPYC).", "r²SCAN single point with density of states (6 atoms, 288 k-points, 2,304-point k-mesh for the density of states): 51 s on 4 vCPUs (Intel Xeon).", "r²SCAN+SOC single point with density of states (6 atoms, 288 k-points, 2,304-point k-mesh for the density of states): 52 s on 16 vCPUs (Intel Xeon).", "Together these used 37 vCPU-minutes."]}}